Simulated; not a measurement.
{"formula": "Ca3Ag4Ga2", "space_group": "C2/m", "property": "optical response and colour of a metal", "method": {"name": "r²SCAN", "program": "dft", "known_error": "In our tests on 21 metals, its reflectance near 633 nm missed the measured one by 4 percentage points in the median, but by 19 to 28 in copper, TiN and AuAl₂, and in an earlier test by 38 in VN."}, "notes": ["The spectrum is that of independent particles, without local fields or spin–orbit coupling. The free electrons' damping isn't calculated, but taken as 0.1 eV. The transitions between bands are smeared by 0.1 eV, and their lifetimes, which would smooth peaks and dips, are left out.", "A reflectance is a flat surface's at normal incidence, and the colour is that of its mirror reflection in daylight. They and ε are means over polarisations. The film is free-standing and has that mean ε, and the sunlight is AM1.5G. The sphere is far smaller than the wavelength, and a value for a range is a mean over photon energy. The dip is the lowest clear local minimum from 390 to 750 nm, and its place is only rough.", "r²SCAN puts the filled d bands of Ag too high, so any transitions from them begin too low, in a true metal by some tenths of an eV.", "The lowest plasmon is taken as the first energy at which ε₁ rises through zero with an ε₂ under 2, or under 5 if that zero is sharp. The strongest peak of energy loss can lie far higher. Over 8 eV ε₁ often grazes zero, so the plasmon can be many eV wide, and another zero could have counted. Its energy hasn't been tested against measurement."], "structure": {"cell": {"a": 10.802, "b": 4.65, "c": 8.799, "beta": 112.65}, "sites": [["Ca", "2a", 0, 0, 0], ["Ca", "4i", 0.3556, 0, 0.3134], ["Ag", "4i", 0.0934, 0, 0.4172], ["Ag", "4i", 0.2768, 0, 0.9289], ["Ga", "4i", 0.351, 0, 0.6787]], "relaxed_in": "r²SCAN", "starting_structure": "a calculated one from the Alexandria database"}, "values": {"unscreened_plasma_energy_of_free_electrons_eV": 3.5, "least_unscreened_plasma_energy_over_polarisations_eV": 2.66, "polarisation_of_plasmon_and_onset": "in the direction in which the crystal conducts best", "lowest_plasmon_eV": 10.79, "interband_onset_eV": null, "reflectance_percent": {"450 nm": 71, "550 nm": 68, "633 nm": 66, "650 nm": 65}, "permittivity_at_633_nm": {"ε1": -11, "ε2": 16}, "dip_in_reflectance": {"wavelength_nm": 720, "reflectance_percent": 62}, "interband_ε2": {"0.5 eV": 100, "0.75 eV": 67, "1 eV": 41, "1.25 eV": 24, "1.5 eV": 17, "2 eV": 15, "3 eV": 3.7, "5 eV": 4.4}, "plasmonic_quality_−ε1/ε2_at_633_nm": 0.66, "colour_CIELAB": {"L*": 86, "a*": -2, "b*": -2, "C*": 3}, "sunlight_absorbed_by_an_opaque_piece_percent": 31, "daylight_through_a_10_nm_film_percent": 29, "width_of_hyperbolic_range_eV": 0.0, "absorption_of_a_small_sphere_in_water_um2_per_um3": {"400 to 700 nm": 29, "700 to 1350 nm": 5.1}, "mean_interband_ε2_from_800_to_2500_nm": 46}, "ground_state": {"method": "r²SCAN", "program": "dft", "energy_above_hull_meV_per_atom": 50, "magnetic_order": "none"}, "notes_on_the_results": {"notes": ["The free electrons' plasma energy is 3.50 eV (4.3 along b, 3.4 nearly perpendicular to the ab plane and 2.7 at 7° from a). The plasmon is given for light polarised in the direction in which the crystal conducts best. With the transitions between bands, the lowest plasmon lies at 10.79 eV, where that polarisation's ε₁ rises through zero and ε₂, with the free electrons' part, is 0.75.", "Up to 8 eV, the mean ε₂ of the transitions between bands has a local peak of 4.7 at 4.8 eV. For light polarised in the direction in which the crystal conducts best, the ε₂ of the transitions between bands is already over 1 at 0.3 eV, the lowest energy that is looked at, so no onset is given. A clear window, in which it stays under 1 just above the plasmon, is looked for only where the plasmon lies under 5 eV.", "At 633 nm, by axis, ε is −14 + 20i along b, −12 + 14i at 17° from c and −6.2 + 15i at 39° from a. Depending on the polarisation, the reflectance runs from 60 to 70%, a contrast of 10 points.", "Between 0.5 and 5 eV, a small sphere of it in water absorbs with its most prominent peak at 3.20 eV, where its cross-section for each volume is 99 μm² per μm³ and ε is −3.3 + 3.1i for the polarisation that absorbs most. The sphere's plasmon needs ε₁ near −3.5 and a small ε₂.", "From 4.31 eV to 5.80 eV, ε₁ is negative for one polarisation and positive for another, and that is the widest of several such stretches. But to count as hyperbolic it has to be larger in size than ε₂ in both, and no such range is 0.05 eV wide. Within that stretch it comes nearest at 4.48 eV, where ε is −0.47 + 4.0i at 36° from c and 0.48 + 4.1i at 13° from a."]}, "run_times": {"this_property": ["r²SCAN single point with independent-particle optics (9 atoms, 288 k-points, 140 bands, k·p interpolation between the k-points): 2.8 min on 4 vCPUs (AMD EPYC)."]}}